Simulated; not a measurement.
{"series": "On oxides, a metal atom takes 3 CF₃COO", "what_changes": "the surface", "about": "These values are gathered from the members' own records, and the series may have further members that aren't given here. A pair of members is compared in the methods that have both. The methods disagree on it if two put it in opposite orders, each by more than any stated margin, and it's otherwise too close to tell if one is within that margin. Signs are counted likewise. A percentage is null where the mean size is within the margin. Agreement between methods doesn't show that they're right.", "quantities": [{"quantity": "the energy to take up the last ligand from its acid, in eV", "methods_and_checks": ["A model of a step in thermal atomic layer etching. Materials and reagents are varied systematically, so this pair needn't be a known or workable etch. Each value is the energy of its equation's right side less the left, so a large positive one is a very unfavourable step. What isn't in square brackets is a gas. Each gas is the one written molecule, though some would condense or form dimers, as those of Al and Ga do strongly. Plane-wave PAW DFT, with no zero-point terms. Learned potentials proposed the structures, r²SCAN+rVV10 converged them, and any other method is a single point on those. RPBE has no dispersion term, so can put a state that dispersion binds, as it does a large adsorbed molecule, far too high. This sort missed our check against whether acetylacetone etches oxide powders continuously, a little or not at all, which tests only an order. Over 9 cases, the energy of an atom's whole removal from one flat face in r²SCAN+rVV10 put 7 of 20 like pairs (35%) in the measured order, where the mark was 75% and chance gives 50%. So these energies alone don't tell which oxides an acid etches. No other acid was tested. Split afterwards, 4 of 6 pairs of one valence were right, but only 3 of the other 14. The likely reason is that these energies lack the entropy of the gas that is used up, and so favour a metal that takes more ligands. With two or more ligands on the atom, one search alone can miss a far lower form. "], "members": [{"member": "amorphous SiO₂ with 1.4 free OH per nm²", "note": "[Si with 2 CF₃COO, 2 H] + CF₃COOH → [Si with 3 CF₃COO, 3 H]. With 2 CF₃COO, 1 of the surface's own O has changed site. That state's energy includes this, on which the methods can differ much. With 3 CF₃COO, 1 of the surface's own O has changed site. That state's energy includes this, on which the methods can differ much. With 3 CF₃COO, the Si atom has moved 2.3 Å from its site, and is already partly removed. By a learned potential, the surface with 2 CF₃COO on its Si atom and 2 H on its O atoms is metastable by about 0.8 eV. The reacting Si is in a strained three-membered ring, so it's probably more reactive than most of a silica surface. The whole face can rebuild to a lower form. Its own record lists a doubt.", "r²SCAN+rVV10": -0.34, "HSE06-D3(BJ)": -0.37, "rev-vdW-DF2": -0.33, "RPBE": -0.23, "ωB97M-V": -0.35}, {"member": "bare amorphous Al₂O₃", "note": "[Al with 2 CF₃COO, 2 H] + CF₃COOH → [Al with 3 CF₃COO, 3 H]. With 2 CF₃COO, 1 proton lies under the surface, and no way there was calculated. So that state's energy isn't that of binding on top. With 2 CF₃COO, 1 of the surface's own O has changed site. That state's energy includes this, on which the methods can differ much. With 3 CF₃COO, 1 proton lies under the surface, and no way there was calculated. So that state's energy isn't that of binding on top. With 3 CF₃COO, 1 of the surface's own O has changed site. That state's energy includes this, on which the methods can differ much. Its own record lists a doubt.", "r²SCAN+rVV10": -1.92, "HSE06-D3(BJ)": -1.73, "rev-vdW-DF2": -1.51, "RPBE": -0.38, "ωB97M-V": -1.87}, {"member": "bare amorphous HfO₂", "note": "[Hf with 2 CF₃COO, 2 H] + CF₃COOH → [Hf with 3 CF₃COO, 3 H]. With 3 CF₃COO, a ligand is mainly bonded to a neighbouring Hf atom. By a learned potential, the surface with 3 CF₃COO on its Hf atom and 3 H on its O atoms is metastable by about 0.7 eV. Its own record lists a doubt.", "r²SCAN+rVV10": -1.4, "HSE06-D3(BJ)": -1.23, "rev-vdW-DF2": -1.11, "RPBE": -0.06, "ωB97M-V": -1.39}, {"member": "bare anatase TiO₂(101)", "note": "[Ti with 2 CF₃COO, 2 H] + CF₃COOH → [Ti with 3 CF₃COO, 3 H]. With 2 CF₃COO, 1 of the surface's own O has changed site. That state's energy includes this, on which the methods can differ much. With 3 CF₃COO, 1 of the surface's own O has changed site. That state's energy includes this, on which the methods can differ much. With 3 CF₃COO, a ligand is mainly bonded to a neighbouring Ti atom.", "r²SCAN+rVV10": -0.86, "HSE06-D3(BJ)": -0.66, "rev-vdW-DF2": -0.51, "RPBE": 0.61, "ωB97M-V": -0.81}, {"member": "bare bixbyite In₂O₃(111)", "note": "[In with 2 CF₃COO, 2 H] + CF₃COOH → [In with 3 CF₃COO, 3 H]. With 2 CF₃COO, 1 of the surface's own O has changed site. That state's energy includes this, on which the methods can differ much. By a learned potential, the surface with 2 CF₃COO on its In atom and 2 H on its O atoms is metastable by about 1.1 eV. Its own record lists a doubt.", "r²SCAN+rVV10": -1.47, "HSE06-D3(BJ)": -1.35, "rev-vdW-DF2": -1.16, "RPBE": -0.41, "ωB97M-V": -1.39}, {"member": "bare bixbyite Sc₂O₃(111)", "note": "[Sc with 2 CF₃COO, 2 H] + CF₃COOH → [Sc with 3 CF₃COO, 3 H]. With 2 CF₃COO, 1 of the surface's own O has changed site. That state's energy includes this, on which the methods can differ much. With 3 CF₃COO, 2 of the surface's own O have changed site. That state's energy includes this, on which the methods can differ much. By a learned potential, the surface with 2 CF₃COO on its Sc atom and 2 H on its O atoms is metastable by about 0.8 eV.", "r²SCAN+rVV10": -1.96, "HSE06-D3(BJ)": -1.66, "rev-vdW-DF2": -1.56, "RPBE": -0.19, "ωB97M-V": -1.94}, {"member": "bare bixbyite Y₂O₃(111)", "note": "[Y with 2 CF₃COO, 2 H] + CF₃COOH → [Y with 3 CF₃COO, 3 H]. With 2 CF₃COO, 1 of the surface's own O has changed site. That state's energy includes this, on which the methods can differ much. With 3 CF₃COO, 2 of the surface's own O have changed site. That state's energy includes this, on which the methods can differ much. By a learned potential, the surface with 3 CF₃COO on its Y atom and 3 H on its O atoms is metastable by about 0.9 eV.", "r²SCAN+rVV10": -2.45, "HSE06-D3(BJ)": -2.22, "rev-vdW-DF2": -2.09, "RPBE": -1.13, "ωB97M-V": -2.41}, {"member": "bare monoclinic HfO₂(-111)", "note": "[Hf with 2 CF₃COO, 2 H] + CF₃COOH → [Hf with 3 CF₃COO, 3 H]. With 2 CF₃COO, 1 of the surface's own O has changed site. That state's energy includes this, on which the methods can differ much. With 3 CF₃COO, 1 of the surface's own O has changed site. That state's energy includes this, on which the methods can differ much. With 3 CF₃COO, a ligand is mainly bonded to a neighbouring Hf atom. By a learned potential, the surface with 2 CF₃COO on its Hf atom and 2 H on its O atoms is metastable by about 0.8 eV.", "r²SCAN+rVV10": -2.16, "HSE06-D3(BJ)": -1.95, "rev-vdW-DF2": -1.77, "RPBE": -0.54, "ωB97M-V": -2.21}, {"member": "bare monoclinic ZrO₂(-111)", "note": "[Zr with 2 CF₃COO, 2 H] + CF₃COOH → [Zr with 3 CF₃COO, 3 H]. With 2 CF₃COO, 1 of the surface's own O has changed site. That state's energy includes this, on which the methods can differ much. With 3 CF₃COO, 1 of the surface's own O has changed site. That state's energy includes this, on which the methods can differ much. With 3 CF₃COO, a ligand is mainly bonded to a neighbouring Zr atom. By a learned potential, the surface with 3 CF₃COO on its Zr atom and 3 H on its O atoms is metastable by about 0.8 eV.", "r²SCAN+rVV10": -2.03, "HSE06-D3(BJ)": -1.85, "rev-vdW-DF2": -1.69, "RPBE": -0.48, "ωB97M-V": -2.1}, {"member": "bare rutile SnO₂(110)", "note": "No reliable value was found."}, {"member": "bare rutile TiO₂(110)", "note": "[Ti with 2 CF₃COO, 2 H] + CF₃COOH → [Ti with 3 CF₃COO, 3 H]. With 3 CF₃COO, the Ti atom has moved 2.2 Å from its site, and is already partly removed. By a learned potential, the surface with 3 CF₃COO on its Ti atom and 3 H on its O atoms is metastable by about 1.3 eV. Its own record lists a doubt.", "r²SCAN+rVV10": -0.76, "HSE06-D3(BJ)": -0.71, "rev-vdW-DF2": -0.62, "RPBE": -0.08, "ωB97M-V": -0.72}, {"member": "bare α-Al₂O₃(0001)", "note": "[Al with 2 CF₃COO, 2 H] + CF₃COOH → [Al with 3 CF₃COO, 3 H]. With 2 CF₃COO, the Al atom has moved 2.8 Å from its site. With 3 CF₃COO, the Al atom has moved 5.6 Å from its site. By a learned potential, the surface with 2 CF₃COO on its Al atom and 2 H on its O atoms is metastable by about 0.6 eV.", "r²SCAN+rVV10": -3.13, "HSE06-D3(BJ)": -3.0, "rev-vdW-DF2": -2.79, "RPBE": -1.88, "ωB97M-V": -3.12}, {"member": "bare β-Ga₂O₃(010)", "note": "[Ga with 2 CF₃COO, 2 H] + CF₃COOH → [Ga with 3 CF₃COO, 3 H]. With 2 CF₃COO, 1 of the surface's own O has changed site. That state's energy includes this, on which the methods can differ much. With 3 CF₃COO, 1 of the surface's own O has changed site. That state's energy includes this, on which the methods can differ much. With 3 CF₃COO, the Ga atom has moved 3.7 Å from its site, and is already partly removed. By a learned potential, the surface with 3 CF₃COO on its Ga atom and 3 H on its O atoms is metastable by about 0.6 eV. The whole face can rebuild to a lower form. Its own record lists a doubt.", "r²SCAN+rVV10": -2.1, "HSE06-D3(BJ)": -1.91, "rev-vdW-DF2": -1.78, "RPBE": -1.12, "ωB97M-V": -2.0}], "agreement": {"margin": 0.03, "all methods but RPBE": {"on_each_member's_sign": {"agree": 12, "disagree": 0}, "on_each_pair's_order": {"agree": 61, "disagree": 3, "too_close_to_tell": 2}}, "all methods": {"on_each_member's_sign": {"agree": 11, "disagree": 1}, "on_each_pair's_order": {"agree": 53, "disagree": 9, "too_close_to_tell": 4}}, "HSE06-D3(BJ) against r²SCAN+rVV10": {"on_each_member's_sign": {"agree": 12, "disagree": 0}, "on_each_pair's_order": {"agree": 64, "disagree": 2}, "mean_difference": 0.162, "mean_absolute_difference_as_percent_of_the_mean_size": 9.7, "mean_absolute_difference_in_changes_between_members_as_percent_of_their_mean_size": 10.5}, "rev-vdW-DF2 against r²SCAN+rVV10": {"on_each_member's_sign": {"agree": 12, "disagree": 0}, "on_each_pair's_order": {"agree": 64, "disagree": 1, "too_close_to_tell": 1}, "mean_difference": 0.305, "mean_absolute_difference_as_percent_of_the_mean_size": 17.8, "mean_absolute_difference_in_changes_between_members_as_percent_of_their_mean_size": 12.9}, "ωB97M-V against r²SCAN+rVV10": {"on_each_member's_sign": {"agree": 12, "disagree": 0}, "on_each_pair's_order": {"agree": 64, "disagree": 1, "too_close_to_tell": 1}, "mean_difference": 0.0225, "mean_absolute_difference_as_percent_of_the_mean_size": 2.6, "mean_absolute_difference_in_changes_between_members_as_percent_of_their_mean_size": 6.3}, "RPBE against r²SCAN+rVV10": {"on_each_member's_sign": {"agree": 11, "disagree": 1}, "on_each_pair's_order": {"agree": 55, "disagree": 8, "too_close_to_tell": 3}, "mean_difference": 1.22, "mean_absolute_difference_as_percent_of_the_mean_size": 71.4, "mean_absolute_difference_in_changes_between_members_as_percent_of_their_mean_size": 56.1}}}, {"quantity": "the energy for the atom to leave with its ligands, in eV", "methods_and_checks": ["A model of a step in thermal atomic layer etching. Materials and reagents are varied systematically, so this pair needn't be a known or workable etch. Each value is the energy of its equation's right side less the left, so a large positive one is a very unfavourable step. What isn't in square brackets is a gas. Each gas is the one written molecule, though some would condense or form dimers, as those of Al and Ga do strongly. Plane-wave PAW DFT, with no zero-point terms. Learned potentials proposed the structures, r²SCAN+rVV10 converged them, and any other method is a single point on those. RPBE has no dispersion term, so can put a state that dispersion binds, as it does a large adsorbed molecule, far too high. This sort missed our check against whether acetylacetone etches oxide powders continuously, a little or not at all, which tests only an order. Over 9 cases, the energy of an atom's whole removal from one flat face in r²SCAN+rVV10 put 7 of 20 like pairs (35%) in the measured order, where the mark was 75% and chance gives 50%. So these energies alone don't tell which oxides an acid etches. No other acid was tested. Split afterwards, 4 of 6 pairs of one valence were right, but only 3 of the other 14. The likely reason is that these energies lack the entropy of the gas that is used up, and so favour a metal that takes more ligands. With two or more ligands on the atom, one search alone can miss a far lower form. "], "members": [{"member": "bare amorphous Al₂O₃", "note": "[Al with 3 CF₃COO, 3 H] → [vacancy, 3 H] + Al(CF₃COO)₃. With 3 CF₃COO, 1 proton lies under the surface, and no way there was calculated. So that state's energy isn't that of binding on top. With 3 CF₃COO, 1 of the surface's own O has changed site. That state's energy includes this, on which the methods can differ much. Around the vacancy, 1 of the surface's own O has changed site. That state's energy includes this, on which the methods can differ much. Its own record lists a doubt.", "r²SCAN+rVV10": 5.12, "HSE06-D3(BJ)": 4.91, "rev-vdW-DF2": 4.52, "RPBE": 2.35, "ωB97M-V": 5.21}, {"member": "bare bixbyite In₂O₃(111)", "note": "[In with 3 CF₃COO, 3 H] → [vacancy, 3 H] + In(CF₃COO)₃. By a learned potential, the surface with 3 CF₃COO on its In atom and 3 H on its O atoms is metastable by about 1.1 eV. Its own record lists a doubt.", "r²SCAN+rVV10": 4.81, "HSE06-D3(BJ)": 4.58, "rev-vdW-DF2": 3.75, "RPBE": 1.2, "ωB97M-V": 4.99}, {"member": "bare bixbyite Sc₂O₃(111)", "note": "[Sc with 3 CF₃COO, 3 H] → [vacancy, 3 H] + Sc(CF₃COO)₃. With 3 CF₃COO, 2 of the surface's own O have changed site. That state's energy includes this, on which the methods can differ much. By a learned potential, the surface with 3 CF₃COO on its Sc atom and 3 H on its O atoms is metastable by about 0.6 eV.", "r²SCAN+rVV10": 6.03, "HSE06-D3(BJ)": 5.96, "rev-vdW-DF2": 5.16, "RPBE": 2.17, "ωB97M-V": 6.26}, {"member": "bare bixbyite Y₂O₃(111)", "note": "[Y with 3 CF₃COO, 3 H] → [vacancy, 3 H] + Y(CF₃COO)₃. With 3 CF₃COO, 2 of the surface's own O have changed site. That state's energy includes this, on which the methods can differ much. By a learned potential, the surface with 3 CF₃COO on its Y atom and 3 H on its O atoms is metastable by about 0.9 eV.", "r²SCAN+rVV10": 7.36, "HSE06-D3(BJ)": 7.07, "rev-vdW-DF2": 6.47, "RPBE": 3.57, "ωB97M-V": 7.62}, {"member": "bare α-Al₂O₃(0001)", "note": "[Al with 3 CF₃COO, 3 H] → [vacancy, 3 H] + Al(CF₃COO)₃. With 3 CF₃COO, the Al atom has moved 5.6 Å from its site.", "r²SCAN+rVV10": 6.84, "HSE06-D3(BJ)": 6.87, "rev-vdW-DF2": 6.28, "RPBE": 4.49, "ωB97M-V": 6.89}, {"member": "bare β-Ga₂O₃(010)", "note": "[Ga with 3 CF₃COO, 3 H] → [vacancy, 3 H] + Ga(CF₃COO)₃. With 3 CF₃COO, 1 of the surface's own O has changed site. That state's energy includes this, on which the methods can differ much. With 3 CF₃COO, the Ga atom has moved 3.7 Å from its site, and is already partly removed. Around the vacancy, 1 of the surface's own O has changed site. That state's energy includes this, on which the methods can differ much. By a learned potential, the surface with 3 CF₃COO on its Ga atom and 3 H on its O atoms is metastable by about 0.6 eV. The whole face can rebuild to a lower form. Its own record lists a doubt.", "r²SCAN+rVV10": 5.42, "HSE06-D3(BJ)": 5.22, "rev-vdW-DF2": 4.45, "RPBE": 2.07, "ωB97M-V": 5.46}], "agreement": {"margin": 0.03, "all methods but RPBE": {"on_each_member's_sign": {"agree": 6, "disagree": 0}, "on_each_pair's_order": {"agree": 14, "disagree": 1}}, "all methods": {"on_each_member's_sign": {"agree": 6, "disagree": 0}, "on_each_pair's_order": {"agree": 12, "disagree": 3}}, "HSE06-D3(BJ) against r²SCAN+rVV10": {"on_each_member's_sign": {"agree": 6, "disagree": 0}, "on_each_pair's_order": {"agree": 15, "disagree": 0}, "mean_difference": -0.162, "mean_absolute_difference_as_percent_of_the_mean_size": 2.9, "mean_absolute_difference_in_changes_between_members_as_percent_of_their_mean_size": 11.3}, "rev-vdW-DF2 against r²SCAN+rVV10": {"on_each_member's_sign": {"agree": 6, "disagree": 0}, "on_each_pair's_order": {"agree": 14, "disagree": 1}, "mean_difference": -0.825, "mean_absolute_difference_as_percent_of_the_mean_size": 13.9, "mean_absolute_difference_in_changes_between_members_as_percent_of_their_mean_size": 19.6}, "ωB97M-V against r²SCAN+rVV10": {"on_each_member's_sign": {"agree": 6, "disagree": 0}, "on_each_pair's_order": {"agree": 15, "disagree": 0}, "mean_difference": 0.142, "mean_absolute_difference_as_percent_of_the_mean_size": 2.4, "mean_absolute_difference_in_changes_between_members_as_percent_of_their_mean_size": 9.3}, "RPBE against r²SCAN+rVV10": {"on_each_member's_sign": {"agree": 6, "disagree": 0}, "on_each_pair's_order": {"agree": 12, "disagree": 3}, "mean_difference": -3.29, "mean_absolute_difference_as_percent_of_the_mean_size": 55.5, "mean_absolute_difference_in_changes_between_members_as_percent_of_their_mean_size": 58.7}}}, {"quantity": "the energy of the whole removal from this site, in eV", "methods_and_checks": ["A model of a step in thermal atomic layer etching. Materials and reagents are varied systematically, so this pair needn't be a known or workable etch. Each value is the energy of its equation's right side less the left, so a large positive one is a very unfavourable step. What isn't in square brackets is a gas. Each gas is the one written molecule, though some would condense or form dimers, as those of Al and Ga do strongly. Plane-wave PAW DFT, with no zero-point terms. Learned potentials proposed the structures, r²SCAN+rVV10 converged them, and any other method is a single point on those. RPBE has no dispersion term, so can put a state that dispersion binds, as it does a large adsorbed molecule, far too high. This sort missed our check against whether acetylacetone etches oxide powders continuously, a little or not at all, which tests only an order. Over 9 cases, the energy of an atom's whole removal from one flat face in r²SCAN+rVV10 put 7 of 20 like pairs (35%) in the measured order, where the mark was 75% and chance gives 50%. So these energies alone don't tell which oxides an acid etches. No other acid was tested. Split afterwards, 4 of 6 pairs of one valence were right, but only 3 of the other 14. The likely reason is that these energies lack the entropy of the gas that is used up, and so favour a metal that takes more ligands. With two or more ligands on the atom, one search alone can miss a far lower form. "], "members": [{"member": "bare amorphous Al₂O₃", "note": "[surface] + 3 CF₃COOH → [vacancy, 3 H] + Al(CF₃COO)₃. Around the vacancy, 1 of the surface's own O has changed site. That state's energy includes this, on which the methods can differ much. Its own record lists a doubt.", "r²SCAN+rVV10": -2.82, "HSE06-D3(BJ)": -2.5, "rev-vdW-DF2": -2.48, "RPBE": -1.94, "ωB97M-V": -2.63}, {"member": "bare bixbyite In₂O₃(111)", "note": "[surface] + 3 CF₃COOH → [vacancy, 3 H] + In(CF₃COO)₃. Its own record lists a doubt.", "r²SCAN+rVV10": -0.83, "HSE06-D3(BJ)": -0.6, "rev-vdW-DF2": -0.65, "RPBE": -0.59, "ωB97M-V": -0.69}, {"member": "bare bixbyite Sc₂O₃(111)", "note": "[surface] + 3 CF₃COOH → [vacancy, 3 H] + Sc(CF₃COO)₃.", "r²SCAN+rVV10": -0.61, "HSE06-D3(BJ)": -0.32, "rev-vdW-DF2": -0.46, "RPBE": -0.52, "ωB97M-V": -0.5}, {"member": "bare bixbyite Y₂O₃(111)", "note": "[surface] + 3 CF₃COOH → [vacancy, 3 H] + Y(CF₃COO)₃.", "r²SCAN+rVV10": -0.98, "HSE06-D3(BJ)": -0.8, "rev-vdW-DF2": -0.85, "RPBE": -1.08, "ωB97M-V": -0.89}, {"member": "bare α-Al₂O₃(0001)", "note": "[surface] + 3 CF₃COOH → [vacancy, 3 H] + Al(CF₃COO)₃.", "r²SCAN+rVV10": -2.09, "HSE06-D3(BJ)": -1.69, "rev-vdW-DF2": -1.79, "RPBE": -1.38, "ωB97M-V": -1.91}, {"member": "bare β-Ga₂O₃(010)", "note": "[surface] + 3 CF₃COOH → [vacancy, 3 H] + Ga(CF₃COO)₃. Around the vacancy, 1 of the surface's own O has changed site. That state's energy includes this, on which the methods can differ much. The whole face can rebuild to a lower form. Its own record lists a doubt.", "r²SCAN+rVV10": -3.33, "HSE06-D3(BJ)": -3.07, "rev-vdW-DF2": -2.98, "RPBE": -2.81, "ωB97M-V": -3.17}], "agreement": {"margin": 0.03, "all methods but RPBE": {"on_each_member's_sign": {"agree": 6, "disagree": 0}, "on_each_pair's_order": {"agree": 15, "disagree": 0}}, "all methods": {"on_each_member's_sign": {"agree": 6, "disagree": 0}, "on_each_pair's_order": {"agree": 15, "disagree": 0}}, "HSE06-D3(BJ) against r²SCAN+rVV10": {"on_each_member's_sign": {"agree": 6, "disagree": 0}, "on_each_pair's_order": {"agree": 15, "disagree": 0}, "mean_difference": 0.28, "mean_absolute_difference_as_percent_of_the_mean_size": 15.8, "mean_absolute_difference_in_changes_between_members_as_percent_of_their_mean_size": 6.8}, "rev-vdW-DF2 against r²SCAN+rVV10": {"on_each_member's_sign": {"agree": 6, "disagree": 0}, "on_each_pair's_order": {"agree": 15, "disagree": 0}, "mean_difference": 0.242, "mean_absolute_difference_as_percent_of_the_mean_size": 13.6, "mean_absolute_difference_in_changes_between_members_as_percent_of_their_mean_size": 8.7}, "ωB97M-V against r²SCAN+rVV10": {"on_each_member's_sign": {"agree": 6, "disagree": 0}, "on_each_pair's_order": {"agree": 15, "disagree": 0}, "mean_difference": 0.145, "mean_absolute_difference_as_percent_of_the_mean_size": 8.2, "mean_absolute_difference_in_changes_between_members_as_percent_of_their_mean_size": 3.5}, "RPBE against r²SCAN+rVV10": {"on_each_member's_sign": {"agree": 6, "disagree": 0}, "on_each_pair's_order": {"agree": 15, "disagree": 0}, "mean_difference": 0.39, "mean_absolute_difference_as_percent_of_the_mean_size": 23.8, "mean_absolute_difference_in_changes_between_members_as_percent_of_their_mean_size": 34.0}}}, {"quantity": "the energy of the whole removal from the bulk crystal, in eV", "methods_and_checks": ["A model of a step in thermal atomic layer etching. Materials and reagents are varied systematically, so this pair needn't be a known or workable etch. Each value is the energy of its equation's right side less the left, so a large positive one is a very unfavourable step. What isn't in square brackets is a gas. Each gas is the one written molecule, though some would condense or form dimers, as those of Al and Ga do strongly. Plane-wave PAW DFT, with no zero-point terms. Learned potentials proposed the structures, r²SCAN+rVV10 converged them, and any other method is a single point on those. RPBE has no dispersion term, so can put a state that dispersion binds, as it does a large adsorbed molecule, far too high. This sort missed our check against whether acetylacetone etches oxide powders continuously, a little or not at all, which tests only an order. Over 9 cases, the energy of an atom's whole removal from one flat face in r²SCAN+rVV10 put 7 of 20 like pairs (35%) in the measured order, where the mark was 75% and chance gives 50%. So these energies alone don't tell which oxides an acid etches. No other acid was tested. Split afterwards, 4 of 6 pairs of one valence were right, but only 3 of the other 14. The likely reason is that these energies lack the entropy of the gas that is used up, and so favour a metal that takes more ligands. With two or more ligands on the atom, one search alone can miss a far lower form. "], "members": [{"member": "bare bixbyite In₂O₃(111)", "note": "[In's share of the crystal] + 3 CF₃COOH → In(CF₃COO)₃ + 1.5 H₂O. It doesn't depend on the face. Its own record lists a doubt.", "r²SCAN+rVV10": 0.41, "HSE06-D3(BJ)": 0.54, "rev-vdW-DF2": 0.27, "RPBE": -0.27, "ωB97M-V": 0.49}, {"member": "bare bixbyite Sc₂O₃(111)", "note": "[Sc's share of the crystal] + 3 CF₃COOH → Sc(CF₃COO)₃ + 1.5 H₂O. It doesn't depend on the face.", "r²SCAN+rVV10": 0.76, "HSE06-D3(BJ)": 1.01, "rev-vdW-DF2": 0.71, "RPBE": 0.16, "ωB97M-V": 0.83}, {"member": "bare bixbyite Y₂O₃(111)", "note": "[Y's share of the crystal] + 3 CF₃COOH → Y(CF₃COO)₃ + 1.5 H₂O. It doesn't depend on the face.", "r²SCAN+rVV10": 0.43, "HSE06-D3(BJ)": 0.6, "rev-vdW-DF2": 0.39, "RPBE": -0.2, "ωB97M-V": 0.49}, {"member": "bare α-Al₂O₃(0001)", "note": "[Al's share of the crystal] + 3 CF₃COOH → Al(CF₃COO)₃ + 1.5 H₂O. It doesn't depend on the face.", "r²SCAN+rVV10": 0.83, "HSE06-D3(BJ)": 1.08, "rev-vdW-DF2": 0.78, "RPBE": 0.32, "ωB97M-V": 0.93}, {"member": "bare β-Ga₂O₃(010)", "note": "[Ga's share of the crystal] + 3 CF₃COOH → Ga(CF₃COO)₃ + 1.5 H₂O. It doesn't depend on the face. Its own record lists a doubt.", "r²SCAN+rVV10": 0.65, "HSE06-D3(BJ)": 0.81, "rev-vdW-DF2": 0.55, "RPBE": 0.11, "ωB97M-V": 0.77}], "agreement": {"margin": 0.03, "all methods but RPBE": {"on_each_member's_sign": {"agree": 5, "disagree": 0}, "on_each_pair's_order": {"agree": 9, "disagree": 0, "too_close_to_tell": 1}}, "all methods": {"on_each_member's_sign": {"agree": 3, "disagree": 2}, "on_each_pair's_order": {"agree": 9, "disagree": 0, "too_close_to_tell": 1}}, "HSE06-D3(BJ) against r²SCAN+rVV10": {"on_each_member's_sign": {"agree": 5, "disagree": 0}, "on_each_pair's_order": {"agree": 9, "disagree": 0, "too_close_to_tell": 1}, "mean_difference": 0.192, "mean_absolute_difference_as_percent_of_the_mean_size": 31.2, "mean_absolute_difference_in_changes_between_members_as_percent_of_their_mean_size": 28.2}, "rev-vdW-DF2 against r²SCAN+rVV10": {"on_each_member's_sign": {"agree": 5, "disagree": 0}, "on_each_pair's_order": {"agree": 9, "disagree": 0, "too_close_to_tell": 1}, "mean_difference": -0.076, "mean_absolute_difference_as_percent_of_the_mean_size": 12.3, "mean_absolute_difference_in_changes_between_members_as_percent_of_their_mean_size": 21.4}, "ωB97M-V against r²SCAN+rVV10": {"on_each_member's_sign": {"agree": 5, "disagree": 0}, "on_each_pair's_order": {"agree": 9, "disagree": 0, "too_close_to_tell": 1}, "mean_difference": 0.086, "mean_absolute_difference_as_percent_of_the_mean_size": 14.0, "mean_absolute_difference_in_changes_between_members_as_percent_of_their_mean_size": 12.8}, "RPBE against r²SCAN+rVV10": {"on_each_member's_sign": {"agree": 3, "disagree": 2}, "on_each_pair's_order": {"agree": 9, "disagree": 0, "too_close_to_tell": 1}, "mean_difference": -0.592, "mean_absolute_difference_as_percent_of_the_mean_size": 96.1, "mean_absolute_difference_in_changes_between_members_as_percent_of_their_mean_size": 36.8}}}]}